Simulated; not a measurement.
{"formula": "C14H13IN2O3", "space_group": "P-1", "property": "Bader charges", "method": {"name": "r²SCAN+rVV10, with Bader's analysis of the density", "program": "our DFT code", "known_error": "In our tests on over 100 crystals, our DFT code's and VASP's mean charges of an element differed by 0.01 e in the median, and by about 0.3 e at most, in perchlorates, where our DFT code's match a calculation with all the electrons."}, "notes": ["Sites are numbered by element in the order of the structure's list, and are given only where an element's atoms differ by 0.05 e or more.", "A Bader charge is not an oxidation state: in a salt it's usually smaller, and in an alloy it also counts how the atoms share the space.", "Our own script averages the atoms' charges, and gives any maximum of the density on a bond between two like atoms of a non-metal or metalloid to those atoms.", "The values leave out spin–orbit coupling.", "The remaining notes are on the crystal's structure and ground state.", "In a crystal of molecules, the gap in r²SCAN+rVV10 was typically 35 to 45% narrower than by G₀W₀ in our tests."], "structure": {"cell": {"a": 7.761, "b": 9.486, "c": 10.046, "alpha": 114.08, "beta": 91.57, "gamma": 97.04}, "sites": [["C", "2i", 0.0042, 0.2819, 0.2837], ["C", "2i", 0.0614, 0.321, 0.4282], ["C", "2i", 0.1364, 0.7705, 0.1393], ["C", "2i", 0.1213, 0.2577, 0.1772], ["C", "2i", 0.1438, 0.9167, 0.2582], ["C", "2i", 0.2191, 0.9424, 0.3944], ["C", "2i", 0.2151, 0.6542, 0.1607], ["C", "2i", 0.1949, 0.3656, 0.7083], ["C", "2i", 0.2397, 0.3381, 0.4662], ["C", "2i", 0.288, 0.8229, 0.4152], ["C", "2i", 0.289, 0.6792, 0.2961], ["C", "2i", 0.3, 0.2789, 0.216], ["C", "2i", 0.3586, 0.3213, 0.3602], ["C", "2i", 0.3436, 0.9749, 0.6717], ["H", "2i", 0.0324, 0.663, 0.4911], ["H", "2i", 0.0907, 1.0099, 0.2444], ["H", "2i", 0.1337, 0.7352, 0.7493], ["H", "2i", 0.1246, 0.466, 0.7451], ["H", "2i", 0.1026, 0.2574, 0.6649], ["H", "2i", 0.2239, 0.056, 0.484], ["H", "2i", 0.2117, 0.5422, 0.0686], ["H", "2i", 0.2079, 0.9928, 0.6861], ["H", "2i", 0.2776, 0.3703, 0.7997], ["H", "2i", 0.348, 0.5896, 0.3133], ["H", "2i", 0.3975, 0.9577, 0.7641], ["H", "2i", 0.4194, 0.0765, 0.6651], ["H", "2i", 0.496, 0.3391, 0.3935], ["O", "2i", 0.1157, 0.0883, 0.9349], ["O", "2i", 0.3108, 0.369, 0.6009], ["O", "2i", 0.3562, 0.8354, 0.5451], ["N", "2i", 0.0612, 0.7235, -0.0026], ["N", "2i", 0.054, 0.2019, 0.0262], ["I", "2i", 0.4906, 0.266, 0.0688]], "relaxed_in": "r²SCAN+rVV10", "starting_structure": "a measured one from the Crystallography Open Database"}, "values": {"mean_charges_e": {"C": 0.17, "H": 0.07, "O": -0.96, "N": -0.29, "I": 0.18}, "charges_of_unlike_sites_e": {"C1": 0.01, "C2": -0.02, "C3": 0.4, "C4": 0.31, "C5": -0.02, "C6": -0.03, "C7": -0.04, "C8": 0.43, "C9": 0.55, "C10": 0.52, "C11": -0.02, "C12": -0.23, "C13": 0.03, "C14": 0.43, "H1": 0.08, "H2": 0.11, "H3": 0.1, "H4": 0.06, "H5": 0.04, "H6": 0.06, "H7": 0.07, "H8": 0.06, "H9": 0.05, "H10": 0.09, "H11": 0.06, "H12": 0.04, "H13": 0.11, "O1": -0.55, "O2": -1.16, "O3": -1.16, "N1": -0.58, "N2": -0.01}, "mean_basin_volumes_Å3": {"C": 10.0, "H": 6.2, "O": 14.5, "N": 11.0, "I": 45.5}}, "ground_state": {"method": "r²SCAN+rVV10", "program": "our DFT code", "energy_above_hull_meV_per_atom": 361, "magnetic_order": "none"}, "notes_on_the_results": {"notes": ["The remaining notes are on the crystal's structure and ground state.", "Its volume ends 8% smaller than in the measured structure from which it began. The calculation leaves out thermal and zero-point expansion."]}, "run_times": {"this_property": ["Our DFT code, r²SCAN+rVV10 single point with Bader charges (66 atoms, 60 k-points): 52 s on 16 vCPUs (Intel Xeon)."]}}